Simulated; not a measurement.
{"formula": "TiPd", "space_group": "Pmma", "property": "relaxed structure and ground state", "method": {"name": "r²SCAN+D3", "program": "dft", "in_general": "The crystal is relaxed with density functional theory in a plane-wave PAW code, using r²SCAN+D3, with spin. That is r²SCAN, a meta-GGA functional, with the D3(BJ) correction for dispersion forces. DFT starts from a learned potential's guess (PET-MAD or PET-OMat) where that lies near the starting structure, and from the starting structure too where the guess goes far. A few collinear magnetic orders are tried wherever a moment survives, and the relaxation keeps the starting symmetry unless such an order lowers it. All this is at 0 K, for perfectly ordered crystals, without zero-point energy, spin–orbit coupling or a Hubbard U. D3 adds an attraction between pairs of atoms, whose strength goes by their elements and their numbers of neighbours. It is used with Becke–Johnson damping and without its three-body term. D4 has one, but its pair terms differ too, since they depend on charges and have other fitted numbers. In the binding between layers, chains or molecules, that difference outweighed the triples in about half of 38 crystals that we compared. For some elements the pairs' strength can change abruptly with the number of neighbours, which put steps of up to 75 meV per atom in the energies of their measured crystals as we scaled the cells. Such steps turned up with Cr, Mn, Fe, Co, Ni, Ge, Mo, Tc, Ru, Pd, In, Sn, W, Re, Tl and Pb, though seldom with some of them."}, "notes": ["The dispersion term of r²SCAN+D3 can change abruptly with an atom's number of neighbours. As we scaled measured crystals' cells, this put steps of up to 2 meV per atom in the energies of some with Pd. We didn't check this crystal or its elements' references for such a step. One could make its cell and energy wrong."], "caution": "Some of these results are doubtful; see the notes after them.", "structure": {"cell": {"a": 4.488, "b": 2.801, "c": 4.84}, "sites": [["Ti", "2e", 0.25, 0, 0.1928], ["Pd", "2f", 0.25, 0.5, 0.6819]], "relaxed_in": "r²SCAN+D3", "starting_structure": "a calculated one from the Materials Project", "before_relaxation": {"space_group": "Pmma", "cell": {"a": 4.57, "b": 2.775, "c": 4.876}, "sites": [["Ti", "2e", 0.25, 0, 0.2025], ["Pd", "2f", 0.25, 0.5, 0.6866]]}}, "values": {"volume_Å3_per_atom": 15.21, "density_g_per_cm3": 8.42, "formation_energy_eV_per_atom": -0.557, "band_gap_eV": 0.0, "magnetic_order": "antiferromagnetic", "net_spin_moment_μB_per_formula_unit": 0.0, "largest_atomic_spin_moment_μB": 0.67}, "notes_on_the_results": {"notes": ["Relaxed TiPd: space group Pmma, 4 atoms in the primitive cell, 15.21 Å³ per atom, 8.42 g/cm³", "Neighbours: Ti has 8 Pd (4 at 2.71, 2 at 2.75 and 2 at 2.84 Å) and 4 Ti (2 at 2.80 and 2 at 2.92 Å) [anticuboctahedron]. Pd has 8 Ti (4 at 2.71, 2 at 2.75 and 2 at 2.84 Å) and 4 Pd (2 at 2.80 and 2 at 2.85 Å) [anticuboctahedron].", "Formation energy: −0.557 eV per atom, from ω-Ti (space group P6/mmm; r²SCAN+D3 puts this form 22 meV per atom lower than hcp Ti) and fcc Pd (space group Fm-3m, ferromagnetic in r²SCAN+D3, unlike the real metal; the moments lower it by about 10 meV per atom).", "Magnetism: undecided, since the lowest states are too close to rank with confidence. One has a net moment of 0.9 μB per formula unit, and the results here are for another, which is antiferromagnetic, with no net moment. Spins are opposed in half of the Ti–Ti pairs at 2.80 Å and in none at 2.92 Å. The spins form (010) layers 2.8 Å apart, two up and two down. The moments within atomic spheres, whose radii are about 0.4 of each atom's shortest bond and so grow with it, are Ti ±0.67 μB.", "This is the lowest state found from 14 collinear starts. On the structure relaxed from parallel spins, rougher runs with fewer k-points give the states these energies in meV per Ti, by the share of Ti–Ti pairs that are opposed: none at 2.82 Å, none at 2.91 Å, all at 3.72 Å and all at 4.82 Å, −2.5; parallel, 0; this order (half at 2.82 Å, none at 2.91 Å, none at 3.72 Å and none at 4.82 Å), +2.6; none at 2.82 Å, half at 2.91 Å, half at 3.72 Å and all at 4.82 Å (0.5 μB on Ti), +26; all at 2.82 Å, none at 2.91 Å, all at 3.72 Å and all at 4.82 Å (0.5 μB on Ti), +35. With each relaxed and with the full k-points, this state lies 1.6 meV per Ti below parallel spins. The list leaves out further states, from +29 up.", "This order shifts atoms by up to 0.02 Å, which is averaged out in the structure above.", "Band gap (r²SCAN+D3): none, so it is a metal. The density of states at the Fermi level, averaged over about 0.1 eV, is 0.91 per eV per atom."]}, "run_times": {"this_calculation": ["r²SCAN+D3 single point, 14 runs: from 5 s (4 atoms, 144 k-points, spin-polarised) to 20 s (4 atoms, 560 k-points, spin-polarised, light settings) on 4 vCPUs, summing to 2.8 min.", "r²SCAN+D3 single point, 5 runs (spin-polarised): from 10 s (16 atoms, 128 k-points, light settings) to 4.1 min (16 atoms, 880 k-points) on 16 vCPUs, summing to 5.1 min.", "r²SCAN+D3 relaxation, 10 runs: from 12 s (8 atoms, 324 k-points, spin-polarised, 7 steps) to 92 s (16 atoms, 880 k-points, spin-polarised, 5 steps) on 16 vCPUs, summing to 5.6 min.", "r²SCAN+D3 relaxation (4 atoms, 600 k-points, 7 steps): 20 s on 4 vCPUs (Intel Xeon).", "r²SCAN+D3 single point, 3 runs (8 atoms, 256 k-points, spin-polarised, light settings): 21 to 62 s each on 4 vCPUs, summing to 1.9 min.", "r²SCAN+D3 single point with band energies (16 atoms, 880 k-points, bands at 192 k-points, spin-polarised): 59 s on 16 vCPUs (AMD EPYC).", "s-dftd3, D3 dispersion energies at several volumes (4 atoms): 1 s on 4 vCPUs (Intel Xeon).", "Together these used 3.5 vCPU-hours."]}}